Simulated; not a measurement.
{"formula": "Hf3Zr2In2", "space_group": "C2/m", "property": "relaxed structure and formation energy", "method": {"name": "r²SCAN", "program": "dft", "known_error": "On alloys and other crystals with few anions or none in our tests, it missed measured formation enthalpies by 0.05 eV per atom and volumes by 1.5% on average. Its competing phases and elements may have used any of our builds. Put on one zero, their energies agreed within 0.13 meV per atom in nine of ten, but about one magnetic run in fifty ended in another state."}, "notes": ["A learned potential took the relaxation's first steps, and DFT finished it. No distortion of lower symmetry was looked for, except any that an order of spins or orbitals brings, so the crystal may be unstable against one.", "The values with spin–orbit coupling rest on a further run, with no atom moved. All the others leave it out.", "The hull is built from a list of measured and predicted phases of these elements, in the same method. Most of those were relaxed by a learned potential and then loosely by DFT, which in a few left the potential's cell as it was.", "In our tests the cohesive energies of 22 transition metals missed by 0.4 eV per atom on average, and a compound carries its elements' errors in proportion.", "The states at the Fermi level are averaged over about 0.1 eV.", "A label such as Hf1 counts that element's sites, in the structure's order.", "The formation energy is relative to hcp Hf, ω-Zr (lower in r²SCAN than its usual form) and tetragonal In.", "Our list of phases has no other structure of this formula, so none was compared."], "structure": {"cell": {"a": 10.418, "b": 4.163, "c": 7.182, "beta": 95.55}, "sites": [["Hf", "2a", 0, 0, 0], ["Hf", "4i", 0.2813, 0, 0.8593], ["Zr", "4i", 0.1432, 0, 0.4265], ["In", "4i", 0.4269, 0, 0.2789]], "relaxed_in": "r²SCAN", "before_relaxation": {"source": "a calculated one from the Alexandria database", "space_group": "C2/m", "cell": {"a": 10.382, "b": 4.202, "c": 7.182, "beta": 95.83}, "sites": [["Hf", "2a", 0, 0, 0], ["Hf", "4i", 0.2822, 0, 0.8599], ["Zr", "4i", 0.1436, 0, 0.4259], ["In", "4i", 0.4272, 0, 0.2806]]}}, "values": {"formation_energy_eV_per_atom": -0.219, "energy_above_hull_meV_per_atom": 37, "cohesive_energy_eV_per_atom": 5.26, "band_gap_eV": 0.0, "states_at_fermi_level_per_eV_per_atom": 0.75, "unenhanced_sommerfeld_coefficient_mJ_per_K2_per_mol_of_atoms": 1.76, "density_g_per_cm3": 10.15, "volume_Å3_per_atom": 22.14, "magnetic_order": "none", "formation_energy_with_spin_orbit_eV_per_atom": -0.223, "band_gap_with_spin_orbit_eV": 0.0, "states_at_fermi_level_with_spin_orbit_per_eV_per_atom": 0.73, "dimensions_of_bonding": 3, "is_polar": false, "nearest_neighbours_Å": {"Hf–Hf": 3.02, "Hf–In": 3.04, "Hf–Zr": 3.08}, "neighbours": {"Hf1": "4 In at 3.04 Å, 6 Hf (4 at 3.18 and 2 at 3.19 Å) and 2 Zr at 3.27 Å [cuboctahedron]", "Hf2": "5 Hf (2 at 3.02, 2 at 3.18 and 1 at 3.19 Å), 3 Zr (2 at 3.08 and 1 at 3.30 Å) and 4 In (2 at 3.10, 1 at 3.24 and 1 at 3.29 Å) [cuboctahedron]", "Zr": "4 Hf (2 at 3.08, 1 at 3.27 and 1 at 3.30 Å), 5 In (2 at 3.10, 2 at 3.17 and 1 at 3.23 Å) and 3 Zr (2 at 3.15 and 1 at 3.26 Å) [cuboctahedron]", "In": "6 Hf at 3.04 to 3.29 Å, 5 Zr (2 at 3.10, 2 at 3.17 and 1 at 3.23 Å) and 1 In at 3.39 Å [cuboctahedron]"}, "lowest_mixture_of_other_formulas": [{"formula": "Hf3In", "space_group": "I4/mmm", "share_of_atoms": 0.457, "formation_energy_eV_per_atom": -0.185, "structure_is_by_analogy": true}, {"formula": "Zr5In3", "space_group": "I4/mcm", "share_of_atoms": 0.457, "formation_energy_eV_per_atom": -0.375, "structure_is_by_analogy": true}, {"formula": "Hf", "share_of_atoms": 0.086}], "energy_above_that_mixture_meV_per_atom": 37}, "notes_on_the_results": {"notes": ["No lower state came from starting with parallel or opposed spins."]}, "run_times": {"relaxation_and_ground_state": ["The learned potential PET-MAD, first guess at the structure, which DFT may not use (7 atoms): 9 s on 4 vCPUs (AMD EPYC).", "r²SCAN single point, 9 runs (7 atoms): from 13 s (240 k-points, light settings) to 26 s (225 k-points, spin-polarised, light settings) on 4 vCPUs (AMD EPYC), summing to 2.8 min.", "r²SCAN single point, 5 runs: from 8 s (7 atoms, 576 k-points) to 26 s (14 atoms, 120 k-points, spin-polarised, light settings) on 16 vCPUs (AMD EPYC), summing to 93 s.", "r²SCAN relaxation (7 atoms, 288 k-points, 5 steps): 15 s on 16 vCPUs (AMD EPYC).", "r²SCAN single point with band energies (7 atoms, 300 k-points, bands at 424 k-points): 16 s on 16 vCPUs (AMD EPYC).", "r²SCAN single point with density of states (7 atoms, 144 k-points, 1,152-point k-mesh for the density of states): 11 s on 16 vCPUs (AMD EPYC).", "r²SCAN+SOC single point with density of states (7 atoms, 144 k-points, 1,152-point k-mesh for the density of states): 37 s on 16 vCPUs (AMD EPYC).", "Together these used 58 vCPU-minutes."]}}